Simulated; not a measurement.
{"series": "Core levels of the products of the adsorption of the compounds SiX4 on bare Si₀.₅Ge₀.₅(100), with buckled dimers (p(2×2))", "what_changes": "the ligands", "about": "These values are gathered from the members' own records, and the series may have further members that aren't given here. A pair of members is compared in the methods that have both. The methods disagree on it if two put it in opposite orders, each by more than any stated margin, and it's otherwise too close to tell if one is within that margin. Signs are counted likewise. A percentage is null where the mean size is within the margin. Agreement between methods doesn't show that they're right.", "quantities": [{"quantity": "Si 2p3/2 binding energy from the clean face's vacuum level, in eV", "methods_and_checks": ["Plane-wave PAW DFT in VASP 6.6.1, as the difference of total energies with and without a core hole, corrected on a surface for the hole's periodic images. Each functional takes the same structure, which r²SCAN+rVV10 in our DFT code relaxed, mostly from a learned potential's proposal. Each element's binding energies are tied to one measured line, so the functionals' agreement on their size shows little, and it's their changes between members that test them. The runs have a frozen core, and on our test molecules r²SCAN's 2p shifts of Al, Si, P and S were on average 6 to 7% larger than all-electron PySCF's, by up to 0.6 eV, and some metals' were off by as large a share or more. A small shift whose initial- and final-state parts nearly cancel can be off by a larger one. A member with unlike atoms of an element gives the sort that its note names. Unless the quantity names an element, that atom can be of another element from one member to the next, as the one that binds comes first. Outside metals each face has its own zero, its vacuum level, so a change of binding energy between faces includes that of their potentials, and spectra wouldn't show it as it stands. Members can differ in their site and coverage, and their own records have the known errors."], "members": [{"member": "SiF4", "note": "2p3/2 of Si in F3Si, bonded to 3 F, and to Ge of the surface; its sort is unchecked against measurements", "r²SCAN": 107.84, "HSE06": 107.89, "PBEsol": 107.57}, {"member": "SiCl4", "note": "2p3/2 of Si in Cl3Si, bonded to 3 Cl, and to Ge of the surface; its sort is unchecked against measurements", "r²SCAN": 107.29, "HSE06": 107.35, "PBEsol": 107.08}], "agreement": {"margin": 0.1, "all methods": {"on_each_member's_sign": {"agree": 2, "disagree": 0}, "on_each_pair's_order": {"agree": 1, "disagree": 0}}, "HSE06 against r²SCAN": {"on_each_member's_sign": {"agree": 2, "disagree": 0}, "on_each_pair's_order": {"agree": 1, "disagree": 0}, "mean_difference": 0.055, "mean_absolute_difference_as_percent_of_the_mean_size": 0.1, "mean_absolute_difference_in_changes_between_members_as_percent_of_their_mean_size": 1.8}, "PBEsol against r²SCAN": {"on_each_member's_sign": {"agree": 2, "disagree": 0}, "on_each_pair's_order": {"agree": 1, "disagree": 0}, "mean_difference": -0.24, "mean_absolute_difference_as_percent_of_the_mean_size": 0.2, "mean_absolute_difference_in_changes_between_members_as_percent_of_their_mean_size": 10.9}}}, {"quantity": "shift of the named atom's line from the free molecule's, in eV", "methods_and_checks": ["Plane-wave PAW DFT in VASP 6.6.1, as the difference of total energies with and without a core hole, corrected on a surface for the hole's periodic images. Each functional takes the same structure, which r²SCAN+rVV10 in our DFT code relaxed, mostly from a learned potential's proposal. Each element's binding energies are tied to one measured line, so the functionals' agreement on their size shows little, and it's their changes between members that test them. The runs have a frozen core, and on our test molecules r²SCAN's 2p shifts of Al, Si, P and S were on average 6 to 7% larger than all-electron PySCF's, by up to 0.6 eV, and some metals' were off by as large a share or more. A small shift whose initial- and final-state parts nearly cancel can be off by a larger one. A member with unlike atoms of an element gives the sort that its note names. Unless the quantity names an element, that atom can be of another element from one member to the next, as the one that binds comes first. Outside metals each face has its own zero, its vacuum level, so a change of binding energy between faces includes that of their potentials, and spectra wouldn't show it as it stands. Members can differ in their site and coverage, and their own records have the known errors."], "members": [{"member": "SiF4", "note": "2p3/2 of Si in F3Si, bonded to 3 F, and to Ge of the surface; counted from free SiF4's Si bonded to 4 F; its sort is unchecked against measurements", "r²SCAN": -4.03, "HSE06": -4.08, "PBEsol": -4.02}, {"member": "SiCl4", "note": "2p3/2 of Si in Cl3Si, bonded to 3 Cl, and to Ge of the surface; counted from free SiCl4's Si bonded to 4 Cl; its sort is unchecked against measurements", "r²SCAN": -2.91, "HSE06": -2.93, "PBEsol": -2.91}], "agreement": {"margin": 0.1, "all methods": {"on_each_member's_sign": {"agree": 2, "disagree": 0}, "on_each_pair's_order": {"agree": 1, "disagree": 0}}, "HSE06 against r²SCAN": {"on_each_member's_sign": {"agree": 2, "disagree": 0}, "on_each_pair's_order": {"agree": 1, "disagree": 0}, "mean_difference": -0.035, "mean_absolute_difference_as_percent_of_the_mean_size": 1.0, "mean_absolute_difference_in_changes_between_members_as_percent_of_their_mean_size": 2.7}, "PBEsol against r²SCAN": {"on_each_member's_sign": {"agree": 2, "disagree": 0}, "on_each_pair's_order": {"agree": 1, "disagree": 0}, "mean_difference": 0.005, "mean_absolute_difference_as_percent_of_the_mean_size": 0.1, "mean_absolute_difference_in_changes_between_members_as_percent_of_their_mean_size": 0.9}}}, {"quantity": "shift from the substrate's own line, of a surface atom that the species has changed, in eV", "methods_and_checks": ["Plane-wave PAW DFT in VASP 6.6.1, as the difference of total energies with and without a core hole, corrected on a surface for the hole's periodic images. Each functional takes the same structure, which r²SCAN+rVV10 in our DFT code relaxed, mostly from a learned potential's proposal. Each element's binding energies are tied to one measured line, so the functionals' agreement on their size shows little, and it's their changes between members that test them. The runs have a frozen core, and on our test molecules r²SCAN's 2p shifts of Al, Si, P and S were on average 6 to 7% larger than all-electron PySCF's, by up to 0.6 eV, and some metals' were off by as large a share or more. A small shift whose initial- and final-state parts nearly cancel can be off by a larger one. A member with unlike atoms of an element gives the sort that its note names. Unless the quantity names an element, that atom can be of another element from one member to the next, as the one that binds comes first. Outside metals each face has its own zero, its vacuum level, so a change of binding energy between faces includes that of their potentials, and spectra wouldn't show it as it stands. Members can differ in their site and coverage, and their own records have the known errors."], "members": [{"member": "SiF4", "note": "3d5/2 of surface Ge bonded to 3 Si, and to Si of the species; its sort is unchecked against measurements", "r²SCAN": 0.24, "HSE06": 0.29, "PBEsol": 0.23}, {"member": "SiCl4", "note": "3d5/2 of surface Ge bonded to 3 Si, and to Si of the species; its sort is unchecked against measurements", "r²SCAN": 0.2, "HSE06": 0.24, "PBEsol": 0.19}], "agreement": {"margin": 0.1, "all methods": {"on_each_member's_sign": {"agree": 2, "disagree": 0}, "on_each_pair's_order": {"agree": 0, "disagree": 0, "too_close_to_tell": 1}}, "HSE06 against r²SCAN": {"on_each_member's_sign": {"agree": 2, "disagree": 0}, "on_each_pair's_order": {"agree": 0, "disagree": 0, "too_close_to_tell": 1}, "mean_difference": 0.045, "mean_absolute_difference_as_percent_of_the_mean_size": 20.5, "mean_absolute_difference_in_changes_between_members_as_percent_of_their_mean_size": null}, "PBEsol against r²SCAN": {"on_each_member's_sign": {"agree": 2, "disagree": 0}, "on_each_pair's_order": {"agree": 0, "disagree": 0, "too_close_to_tell": 1}, "mean_difference": -0.01, "mean_absolute_difference_as_percent_of_the_mean_size": 4.5, "mean_absolute_difference_in_changes_between_members_as_percent_of_their_mean_size": null}}}]}